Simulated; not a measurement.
{"formula": "Nb2NiSe5", "space_group": "Cmcm", "property": "band gap", "method": {"name": "HSE06, without phonons or spin–orbit coupling", "program": "dft", "known_error": "In our tests HSE06 closed several narrow gaps, of up to 0.3 eV, and an optical one of 0.75 eV. A zero can also be false where the real crystal has a lower symmetry."}, "notes": ["The calculation keeps the crystal's symmetry, so it could miss a gap that needs orbitals or charges to order, or atoms to pair."], "values": {"band_gap_eV": 0.0}, "structure": {"cell": {"a": 3.479, "b": 12.899, "c": 15.728}, "sites": [["Ni", "4c", 0, 0.2057, 0.25], ["Nb", "8f", 0, 0.2746, 0.6101], ["Se", "4c", 0, 0.8286, 0.25], ["Se", "8f", 0, 0.0849, 0.1413], ["Se", "8f", 0, 0.3572, 0.047]], "relaxed_in": "r²SCAN+rVV10", "starting_structure": "a guess, made by putting other elements into another crystal's structure, and relaxing or resizing it with learned potentials"}, "ground_state": {"method": "r²SCAN+rVV10", "program": "dft", "energy_above_hull_meV_per_atom": 20, "band_gap_eV": 0.0, "magnetic_order": "none"}, "notes_on_the_results": {"notes": ["The valence and conduction bands overlap, by at least 0.06 eV."]}, "run_times": {"this_property": ["HSE06 single point with band energies (16 atoms, 54 k-points, bands at 9 k-points): 84 s on 16 vCPUs (Intel Xeon).", "HSE06 single point (16 atoms, 54 k-points): 47 s on 16 vCPUs (Intel Xeon).", "Together these used 35 vCPU-minutes."]}}